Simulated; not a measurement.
{"formula": "BCl3", "space_group": "P6_3/m", "property": "effective masses", "method": {"name": "r²SCAN+rVV10 without spin–orbit coupling or phonons, as the bare bands' conductivity masses, averaged over each edge's carriers at 300 K", "program": "The DFT code and BoltzTraP2 26.3.1"}, "notes": ["A carrier's mass is the harmonic mean over directions.", "The distance to the next band is the least at one k-point, among the states within 0.1 eV of the edge.", "Values are capped at 50 mₑ. A heavier mass is only rough, and the interpolation's noise can make it far too light.", "The remaining notes are on the crystal's structure and ground state.", "In a crystal of molecules, the gap in r²SCAN+rVV10 was typically 35 to 45% narrower than by G₀W₀ in our tests."], "caution": "Some of these results are doubtful; see the notes after them.", "structure": {"cell": {"a": 6.003, "c": 6.356}, "sites": [["B", "2c", "1/3", "2/3", 0.25], ["Cl", "6h", 0.0523, 0.3686, 0.25]], "relaxed_in": "r²SCAN+rVV10", "starting_structure": "a measured one from the Crystallography Open Database"}, "values": {"electron_mass_mₑ": 2.5, "electron_masses_by_direction_mₑ": {"in the ab plane": 2.0, "along c": 5.3}, "electron_density_of_states_mass_mₑ": 3.0, "effective_density_of_conduction_states_at_300_K_per_cm3": 1.3e+20, "conduction_bottom_at": "Γ", "distance_to_the_next_conduction_band_eV": 0.22, "hole_mass_mₑ": 3.8, "hole_masses_by_direction_mₑ": {"in the ab plane": 2.5, "along c": "over 50"}, "hole_density_of_states_mass_mₑ": 15, "effective_density_of_valence_states_at_300_K_per_cm3": 1.4e+21, "valence_top_at": "K", "distance_to_the_next_valence_band_eV": 0.0}, "ground_state": {"method": "r²SCAN+rVV10", "program": "dft", "energy_above_hull_meV_per_atom": 0, "magnetic_order": "none"}, "notes_on_the_results": {"notes": ["Holes, whose edge lies at K: 2.54 mₑ in the ab plane and 120 along c, with a harmonic mean of 3.77. Their density-of-states mass, with all bands and valleys, is 14.7 mₑ. Two bands meet at the edge, to within 5 meV.", "The remaining notes are on the crystal's structure and ground state.", "Its volume ends 5% smaller than in the measured structure from which it began. The calculation leaves out thermal and zero-point expansion."], "on_the_method": {"known_error": "We have no test on crystals of molecules or on bands as narrow as its holes', whose masses depend strongly on the functional, and whose real carriers often hop as small polarons."}}, "run_times": {"this_property": ["r²SCAN+rVV10 single point with band energies, 2 runs (8 atoms, 4×4×4 k-mesh): 7 s (bands at 36 k-points) and 7 s (bands at 28 k-points) on 4 vCPUs (AMD EPYC).", "r²SCAN+rVV10 single point with band energies, 3 runs (8 atoms, 4×4×4 k-mesh): from 6 s (bands at 252 k-points) to 7 s (bands at 320 k-points) on 16 vCPUs (AMD EPYC), summing to 19 s.", "BoltzTraP2, band interpolation and Boltzmann transport (8 atoms, 4 bands, 276 irreducible k-points): 5 s on 4 vCPUs (AMD EPYC).", "Together these used 6.3 vCPU-minutes."]}}